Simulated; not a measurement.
{"formula": "Dy2O2(CN2)", "space_group": "P-3m1", "property": "Seebeck coefficient against doping and temperature", "of": {"carriers": "holes"}, "method": {"name": "Boltzmann equation at a constant relaxation time, on HSE06's bands without spin–orbit coupling, as our own script fitted them to its levels and r²SCAN's", "program": "Our DFT code and BoltzTraP2 26.3.1", "known_error": "In our only tests with gaps over 1 eV in r²SCAN, on three oxides and TiCoSb, whose gaps reach 2.2 eV, it fell short of all 14 measured coefficients, typically by a third. Those tests were with spin–orbit coupling. Our checks add no k-points between the lines that a note describes, so a value can occasionally be off by several times what they show, above all where many bands cross near an edge, as in a supercell."}, "notes": ["Each mass is that of one parabolic band with as many holes and the same conductivity or Seebeck coefficient.", "The values without an axis are for grains of all orientations side by side.", "While one sign of carrier conducts, the coefficient depends on how the relaxation time changes with energy, and not on its length. The second set of values has scattering in proportion to the density of states, which in doped crystals missed measurements by more, nearly always falling short, and sometimes had the wrong sign.", "Doping only moves the Fermi level in the static crystal's bands, which is crude at 10²¹ per cm³. Phonon drag and polarons are left out, and whether the crystal can be so doped or so heated isn't calculated.", "The remaining notes are on the crystal's structure and ground state.", "Dy is calculated as trivalent, with its 4f electrons held in the core, so their moment and levels are left out. Its PAW file is pslibrary's, regenerated with an added f projector that was set by agreement with VASP.", "The gap in r²SCAN is usually too narrow, but the 4f levels that are left out, above all Pr's and Tb's, can really lie inside a wide gap, and make the real one narrower still."], "caution": "Some of these results are doubtful; see the notes after them.", "structure": {"cell": {"a": 3.705, "c": 8.156}, "sites": [["Dy", "2d", "1/3", "2/3", 0.3229], ["C", "1a", 0, 0, 0], ["O", "2d", "1/3", "2/3", 0.6026], ["N", "2c", 0, 0, 0.1504]], "relaxed_in": "r²SCAN", "starting_structure": "a calculated one from the Materials Project"}, "values": {"net_doping_per_cm3": [1e+18, 1e+19, 1e+20, 1e+21], "seebeck_coefficient_microvolt_per_K": {"300 K": [720, 522, 323, 130], "600 K": [786, 588, 389, 194], "900 K": [826, 628, 430, 233]}, "seebeck_coefficient_with_scattering_by_density_of_states_microvolt_per_K": {"300 K": [706, 508, 310, 118], "600 K": [766, 568, 369, 172], "900 K": [799, 600, 402, 204]}, "seebeck_coefficient_by_axis_microvolt_per_K": {"a": {"300 K": [720, 521, 323, 127], "600 K": [777, 578, 380, 182], "900 K": [809, 610, 412, 214]}, "c": {"300 K": [720, 522, 325, 142], "600 K": [815, 616, 419, 228], "900 K": [870, 671, 473, 278]}}, "conductivity_over_relaxation_time_1e18_per_ohm_m_s": {"300 K": [0.01, 0.1, 1.0, 11], "600 K": [0.01, 0.1, 1.0, 10], "900 K": [0.0099, 0.099, 0.99, 9.8]}, "conductivity_over_relaxation_time_by_axis_1e18_per_ohm_m_s": {"a": {"300 K": [0.012, 0.12, 1.2, 12], "600 K": [0.012, 0.12, 1.2, 11], "900 K": [0.011, 0.11, 1.1, 10]}, "c": {"300 K": [0.0067, 0.067, 0.67, 6.8], "600 K": [0.0075, 0.075, 0.75, 7.9], "900 K": [0.0086, 0.086, 0.86, 9.0]}}, "fermi_level_below_the_valence_band_top_eV": {"300 K": [-0.16, -0.1, -0.04, 0.04], "600 K": [-0.36, -0.24, -0.12, 0.02], "900 K": [-0.58, -0.4, -0.22, -0.03]}, "conductivity_mass_in_electron_masses": {"300 K": [2.7, 2.7, 2.7, 2.7], "600 K": [2.7, 2.7, 2.7, 2.8], "900 K": [2.8, 2.8, 2.8, 2.9]}, "seebeck_mass_in_electron_masses": {"300 K": [5.8, 5.8, 5.7, 5.0], "600 K": [4.8, 4.8, 4.8, 4.5], "900 K": [4.4, 4.4, 4.4, 4.2]}, "highest_power_factor_over_relaxation_time_1e10_W_per_m_K2_s": {"300 K": 19, "600 K": 38, "900 K": 53}, "doping_at_that_power_factor_per_cm3": {"300 K": 7e+20, "600 K": 1e+21, "900 K": 1e+21}, "seebeck_coefficient_at_that_power_factor_microvolt_per_K": {"300 K": 161, "600 K": 194, "900 K": 233}, "gap_of_these_bands_eV": 5.18}, "ground_state": {"method": "r²SCAN", "program": "our DFT code", "energy_above_hull_meV_per_atom": 0, "magnetic_order_without_4f_moments": "none"}, "notes_on_the_results": {"notes": ["The bands are r²SCAN's, corrected by a fit to HSE06's own levels at 60 k-points. Near the edges the fit misses a point that is left out of it by about 3 meV, on average.", "The bands have a gap of 5.18 eV, against a gap of 4.34 eV in r²SCAN. The 4f electrons of Dy are held in the core. That leaves out their moments, which would scatter the carriers, and their levels, which may lie in the gap and trap them.", "Within 0.3 eV of their top, the valence bands have maxima at Γ (one valley, shared by 2 bands).", "These bands leave out spin–orbit coupling, which our DFT code can't give with the PAW files that we made to hold 4f in the core. It would change the coefficient wherever it splits or moves a band's edge, and may well split the holes', which several bands share. In VASP's r²SCAN, the bands have a gap of 4.33 eV with it, and a gap of 4.36 eV without.", "The sums count the calculated bands' states within 1.2 eV of the band edges, with BoltzTraP2's limit on the Fermi function's argument (fd._FD_XMAX) set to 60. For the second set, our script finds the mean squared velocity at each energy in bins of 0.005 meV, on up to eight randomly shifted k-meshes.", "BoltzTraP2 interpolated the bands from 488 k-points that symmetry leaves distinct, and misses further points near the edges by about 2 meV. The crystal's lattice planes lie up to 8.2 Å apart, so each k-point near a band edge was put on a line of 20 across the zone, at right angles to those planes. As a check, the sums were repeated with lines of half as many, and with a Fourier series that is smoother from one line to the next, each time with other random shifts. That changes the given tables of Seebeck coefficients and conductivities by 4% or less, with a coefficient's size taken as at least 86 μV/K and at most 500.", "The highest power factor is sought among the dopings of 10¹⁷ to 10²¹ per cm³ that give the coefficient the carriers' own sign, and leave the Fermi level within 0.5 eV of the gap. At 600 and 900 K it is still rising at one of those limits."]}, "run_times": {"this_property": ["Our DFT code, r²SCAN single point with band energies, 4 runs (7 atoms, 108 k-points): from 5 s (bands at 12 k-points) to 15 s (bands at 58 k-points) on 4 vCPUs (Intel Xeon), summing to 42 s.", "Gaussian-process model of a hybrid's correction to the bands, 3 runs: 1 s each on 4 vCPUs (AMD EPYC), summing to 3 s.", "Our DFT code, HSE06 single point with band energies, 2 runs (7 atoms, 75 k-points, light settings): 63 s (bands at 20 k-points) and 1.9 min (bands at 28 k-points) on 16 vCPUs (Intel Xeon).", "Our DFT code, r²SCAN single point with band energies, 2 runs (7 atoms, 108 k-points): 9 s (bands at 169 k-points) and 9 s (bands at 168 k-points) on 16 vCPUs (Intel Xeon).", "BoltzTraP2, band interpolation and Boltzmann transport, 3 runs (7 atoms, 5 bands): from 24 s (248 irreducible k-points) to 28 s (488 irreducible k-points) on 4 vCPUs (Intel Xeon), summing to 77 s.", "BoltzTraP2, band interpolation and search for valleys (7 atoms, 5 bands, 157 irreducible k-points): 2 s on 4 vCPUs (Intel Xeon).", "Together these used 60 vCPU-minutes."]}}